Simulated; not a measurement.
{"material": "amorphous SiO₂/largely crystalline HfO₂ with an oxide layer of 50% Be and 50% Mg", "family": "dipole layers between amorphous silica and largely crystalline hafnia", "design": {"dopant": "Mg", "codopant": "Be", "share": 50}, "added_cations_1e14_per_cm2": {"Be": 3.63, "Mg": 3.63}, "method": "Learned potentials made this structure. NEP89 quenched the two films, and PET-MAD relaxed them, and then, with every mass set to 25 u, melted the middle of the stack at 5000 K, held it at 3200 K for 4.5 ps, cooled it to 1400 K in 9 ps and then to 100 K, and relaxed it. r²SCAN at 500 eV (PAW, Γ point, dipole correction) then relaxed it for up to 12 steps, towards 0.12 eV/Å. Atoms tagged 0 stayed where the potentials put them, and those tagged 2 moved as one body. The undoped stacks' and crystalline oxides' values were calculated beforehand in the DFT code, with the same PAW files. A threshold shift is the vacuum step of a blank, which is the same stack with a layer of HfO₂, less this stack's.", "check_against_measurements": "This method missed its check: for six elements, differences between mean shifts were 0.32 V off, where 0.25 was allowed and predicting no change gives 0.44. That supports a large change's direction, and not its size. The other quantities are unchecked. No measured shift was compared for Be.", "limits": "There is no silicon channel, gate metal or fixed charge, and the layer was put at the interface by hand. The potentials have no explicit long-range electrostatics. PET-MAD's energies favour large dipoles more than r²SCAN's do, so it probably exaggerates differences between layers. The slab's free faces can set its gap. The melt's height is fixed by an assumed volume for each oxide, which the added thickness mostly repeats.", "note": "This is one small glass. Its step scatters from glass to glass by 0.6 to 1.2 V, depending on the layer, so only the mean of many is a prediction. A state's shares are as the DFT code divides it among the atoms, and another division would give other shares.", "zero_of_the_shifts": "The blank only adds HfO₂ to HfO₂, which should shift nothing, yet its vacuum step lies 0.26 ± 0.05 V from that of the stack with no layer, for an unknown cause. So the zero of these shifts is unsure by about that much, and those from the blank were mostly more negative than the measured ones. This layer's mean shift is negative from the blank and positive from the stack with no layer, so the calculation doesn't show which way it moves a threshold.", "threshold_shift_of_all_cells_V": {"mean": -0.134, "standard_error": 0.073, "cells": 125, "mean_from_the_stack_with_no_layer": 0.137}, "r2SCAN": {"vacuum_step_hafnia_less_silica_eV": -1.546, "slab_gap_eV": 4.332, "highest_filled_state_shares": {"Si": 0.01, "O": 0.93, "Hf": 0.04, "Mg": 0.0, "Be": 0.02}, "lowest_empty_state_shares": {"Si": 0.0, "O": 0.4, "Hf": 0.6, "Mg": 0.0, "Be": 0.0}, "threshold_shift_V": 0.585, "largest_force_left_eV_per_angstrom": 0.056, "dopants": {"Be": {"effective_coordination_number": 3.36, "oxygen_bond_angstrom": 1.591, "share_of_its_oxygens_on_Si": 0.69, "share_of_its_oxygens_on_Hf": 0.38}, "Mg": {"effective_coordination_number": 3.93, "oxygen_bond_angstrom": 1.995, "share_of_its_oxygens_on_Si": 0.71, "share_of_its_oxygens_on_Hf": 0.47}}, "Si_O_Si_bridges": 40, "oxygens_on_one_Si": 16, "O_O_bonds": 0}, "structure_from_the_learned_potentials": {"cell_angstrom": [10.5, 10.5, 28.0], "elements": "Si O Si O O Si Si O Si O O O O Si O Si O O O O Si O Si O O Si Si Si O O O O Si O O Si O O O Si O O O Si O Si O O O O O O O Si Si O O O O O O O Si Si Si O Si O O Si O O Hf Hf Hf Hf Hf O O O Hf Hf O Hf Hf O O O O O O Hf O O O O O O Hf Hf O Hf O O O O O O Hf O O O Hf O Hf O Hf Hf O O O O O Hf O Hf O O O O O Hf Hf O Hf Hf O O O O O O O O O O Mg Mg O Mg O Be O O Be O O Be Be Mg", "tags": "1111001010010000000001011110000101010010101000101011001100011111111100112221222221112211211212121111121211121212221211212212121212211221211121221111111111111111", "positions_angstrom": [[6.945, 4.736, 9.197], [5.0, 1.831, 12.076], [0.979, 2.296, 12.102], [8.936, 9.534, 12.349], [0.617, 8.298, 5.854], [5.634, 7.336, 8.535], [4.688, 3.06, 15.416], [6.863, 6.361, 8.984], [8.987, 8.094, 13.176], [8.092, 10.269, 7.93], [0.619, 5.64, 5.99], [5.022, 8.028, 9.857], [3.835, 1.949, 5.364], [0.667, 4.243, 6.82], [4.625, 6.351, 7.709], [8.202, 0.136, 6.336], [4.425, 3.103, 7.605], [7.179, 9.641, 5.524], [0.771, 4.534, 8.418], [8.822, 2.155, 8.565], [4.677, 1.736, 8.444], [5.66, 4.101, 9.837], [8.435, 2.931, 7.198], [2.439, 8.728, 9.688], [8.607, 3.748, 15.143], [2.839, 5.83, 11.911], [3.8, 1.066, 11.324], [1.352, 7.004, 6.45], [7.817, 1.752, 6.213], [5.42, 7.312, 5.362], [9.778, 3.491, 6.498], [8.386, 7.175, 11.819], [3.579, 0.453, 6.007], [8.955, 4.853, 12.835], [2.006, 3.444, 6.387], [3.691, 8.518, 10.67], [9.753, 10.49, 5.856], [1.272, 7.04, 8.084], [2.341, 5.405, 10.422], [5.799, 8.831, 5.929], [4.03, 9.944, 11.36], [2.869, 7.014, 5.902], [9.661, 1.68, 16.584], [7.788, 0.97, 8.979], [6.238, 1.427, 8.768], [0.658, 9.84, 6.352], [8.086, 4.736, 10.377], [2.009, 0.063, 5.797], [10.374, 5.702, 10.718], [0.725, 9.852, 7.961], [8.157, 0.387, 10.474], [3.432, 7.341, 11.785], [3.978, 0.544, 7.585], [3.627, 3.347, 6.21], [7.781, 4.497, 13.914], [10.282, 8.372, 9.855], [5.976, 8.555, 7.522], [4.214, 4.76, 5.611], [7.401, 4.099, 7.721], [1.809, 5.721, 13.192], [7.257, 5.8, 14.739], [3.827, 1.689, 9.82], [8.941, 5.618, 11.419], [0.937, 4.694, 10.023], [8.643, 0.646, 12.111], [3.738, 4.59, 12.478], [1.023, 8.49, 8.919], [2.288, 1.351, 11.902], [4.566, 9.791, 5.446], [4.319, 6.324, 6.106], [10.07, 1.431, 12.223], [0.83, 3.265, 10.806], [6.831, 4.373, 21.106], [9.419, 2.62, 22.204], [4.168, 9.622, 22.197], [2.663, 4.406, 17.171], [9.421, 9.62, 22.202], [8.272, 0.874, 22.63], [5.422, 6.121, 20.621], [2.701, 6.122, 20.817], [1.585, 4.373, 21.108], [5.134, 6.256, 18.527], [4.128, 10.034, 16.622], [0.007, 2.518, 18.4], [9.418, 6.119, 22.204], [5.462, 4.376, 22.581], [9.318, 4.122, 18.101], [1.318, 4.279, 18.946], [0.212, 7.875, 22.57], [4.007, 8.03, 18.482], [4.118, 2.451, 16.869], [1.585, 7.873, 21.1], [9.337, 0.852, 18.914], [8.271, 4.373, 22.632], [4.079, 4.372, 18.644], [0.212, 4.368, 22.578], [8.986, 6.426, 17.129], [1.672, 9.672, 17.087], [3.114, 8.089, 16.427], [2.755, 0.899, 17.413], [1.381, 0.89, 18.954], [6.834, 7.868, 21.102], [6.469, 6.4, 17.021], [2.698, 2.625, 20.82], [6.625, 0.785, 18.967], [3.296, 3.92, 15.041], [8.118, 8.32, 14.515], [0.174, 2.615, 20.622], [5.44, 2.695, 18.524], [7.952, 6.119, 20.81], [6.539, 7.974, 19.002], [5.419, 2.631, 20.621], [6.835, 0.873, 21.102], [2.698, 9.624, 20.809], [0.183, 9.64, 18.468], [5.461, 0.874, 22.569], [8.06, 0.747, 17.387], [5.304, 9.61, 18.557], [8.272, 7.866, 22.63], [1.211, 5.698, 16.824], [7.947, 2.625, 20.816], [3.022, 7.877, 22.627], [10.414, 7.553, 13.46], [4.169, 2.624, 22.207], [0.81, 7.781, 18.891], [1.582, 0.873, 21.103], [5.685, 4.216, 15.95], [3.021, 0.871, 22.628], [6.611, 9.703, 16.734], [0.17, 9.624, 20.617], [5.462, 7.873, 22.573], [7.824, 7.892, 16.416], [7.636, 4.581, 16.871], [3.021, 4.376, 22.638], [4.17, 6.123, 22.206], [0.035, 5.906, 18.364], [5.421, 9.619, 20.614], [9.076, 9.274, 17.296], [7.067, 2.534, 17.249], [6.593, 4.478, 18.871], [0.177, 6.118, 20.623], [1.525, 2.597, 16.909], [0.212, 0.868, 22.576], [7.944, 9.62, 20.82], [2.096, 7.72, 14.915], [4.106, 0.893, 18.85], [10.358, 2.798, 15.105], [8.642, 8.772, 10.486], [5.293, 1.852, 14.613], [5.355, 6.121, 15.356], [7.505, 1.19, 13.028], [2.495, 4.241, 13.663], [4.961, 8.085, 15.375], [3.826, 6.129, 16.795], [5.335, 9.476, 15.819], [1.18, 3.092, 13.533], [6.595, 3.683, 13.159], [1.231, 7.019, 13.913], [6.145, 1.98, 13.276], [5.278, 3.735, 11.645]]}, "structure_after_r2SCAN": {"cell_angstrom": [10.5, 10.5, 28.0], "elements": "Si O Si O O Si Si O Si O O O O Si O Si O O O O Si O Si O O Si Si Si O O O O Si O O Si O O O Si O O O Si O Si O O O O O O O Si Si O O O O O O O Si Si Si O Si O O Si O O Hf Hf Hf Hf Hf O O O Hf Hf O Hf Hf O O O O O O Hf O O O O O O Hf Hf O Hf O O O O O O Hf O O O Hf O Hf O Hf Hf O O O O O Hf O Hf O O O O O Hf Hf O Hf Hf O O O O O O O O O O Mg Mg O Mg O Be O O Be O O Be Be Mg", "tags": "1111001010010000000001011110000101010010101000101011001100011111111100112221222221112211211212121111121211121212221211212212121212211221211121221111111111111111", "positions_angstrom": [[6.96, 4.734, 9.176], [5.106, 1.719, 11.956], [1.008, 2.18, 12.01], [8.97, 9.393, 12.223], [0.617, 8.298, 5.854], [5.634, 7.336, 8.535], [4.674, 2.78, 15.228], [6.863, 6.361, 8.984], [8.956, 7.95, 13.032], [8.092, 10.269, 7.93], [0.619, 5.64, 5.99], [5.002, 8.01, 9.846], [3.835, 1.949, 5.364], [0.667, 4.243, 6.82], [4.625, 6.351, 7.709], [8.202, 0.136, 6.336], [4.425, 3.103, 7.605], [7.179, 9.641, 5.524], [0.771, 4.534, 8.418], [8.822, 2.155, 8.565], [4.677, 1.736, 8.444], [5.679, 4.112, 9.825], [8.435, 2.931, 7.198], [2.384, 8.701, 9.737], [8.648, 3.556, 15.019], [2.91, 5.723, 11.848], [3.845, 0.99, 11.284], [1.352, 7.004, 6.45], [7.817, 1.752, 6.213], [5.42, 7.312, 5.362], [9.778, 3.491, 6.498], [8.345, 7.049, 11.693], [3.579, 0.453, 6.007], [8.998, 4.726, 12.729], [2.006, 3.444, 6.387], [3.665, 8.461, 10.668], [9.753, 10.49, 5.856], [1.272, 7.04, 8.084], [2.434, 5.284, 10.36], [5.799, 8.831, 5.929], [4.047, 9.872, 11.359], [2.869, 7.014, 5.902], [9.605, 1.37, 16.375], [7.788, 0.97, 8.979], [6.238, 1.427, 8.768], [0.658, 9.84, 6.352], [8.175, 4.669, 10.261], [2.009, 0.063, 5.797], [10.461, 5.645, 10.716], [0.725, 9.852, 7.961], [8.139, 0.324, 10.439], [3.438, 7.258, 11.757], [3.978, 0.544, 7.585], [3.627, 3.347, 6.21], [7.846, 4.329, 13.803], [10.213, 8.326, 9.79], [5.976, 8.555, 7.522], [4.214, 4.76, 5.611], [7.401, 4.099, 7.721], [1.804, 5.535, 13.052], [7.273, 5.619, 14.622], [3.813, 1.662, 9.804], [8.996, 5.53, 11.338], [0.997, 4.624, 10.004], [8.7, 0.507, 12.038], [3.837, 4.524, 12.445], [0.992, 8.477, 8.913], [2.351, 1.277, 11.887], [4.566, 9.791, 5.446], [4.319, 6.324, 6.106], [10.136, 1.272, 12.097], [0.878, 3.167, 10.731], [6.751, 4.05, 20.862], [9.338, 2.297, 21.96], [4.088, 9.299, 21.953], [2.604, 4.103, 16.948], [9.34, 9.297, 21.958], [8.191, 0.55, 22.386], [5.342, 5.798, 20.377], [2.62, 5.799, 20.573], [1.504, 4.05, 20.864], [5.036, 5.955, 18.3], [4.08, 9.75, 16.354], [-0.059, 2.189, 18.174], [9.337, 5.796, 21.96], [5.382, 4.053, 22.337], [9.27, 3.812, 17.93], [1.274, 3.96, 18.706], [0.132, 7.552, 22.326], [3.938, 7.737, 18.248], [4.074, 2.144, 16.65], [1.504, 7.55, 20.857], [9.267, 0.532, 18.694], [8.19, 4.05, 22.388], [4.028, 4.061, 18.404], [0.131, 4.045, 22.334], [8.901, 6.121, 16.974], [1.629, 9.361, 16.864], [3.076, 7.819, 16.186], [2.696, 0.591, 17.163], [1.316, 0.584, 18.701], [6.753, 7.545, 20.858], [6.384, 6.096, 16.84], [2.617, 2.302, 20.577], [6.56, 0.461, 18.727], [3.289, 3.646, 14.863], [8.042, 8.164, 14.331], [0.093, 2.292, 20.378], [5.392, 2.374, 18.288], [7.872, 5.796, 20.566], [6.474, 7.673, 18.768], [5.339, 2.308, 20.377], [6.755, 0.55, 20.859], [2.617, 9.301, 20.565], [0.124, 9.313, 18.221], [5.38, 0.551, 22.325], [8.01, 0.422, 17.159], [5.244, 9.304, 18.314], [8.191, 7.543, 22.386], [1.113, 5.348, 16.557], [7.867, 2.302, 20.572], [2.941, 7.554, 22.384], [10.344, 7.329, 13.329], [4.088, 2.301, 21.963], [0.768, 7.46, 18.651], [1.502, 0.55, 20.859], [5.667, 3.934, 15.768], [2.941, 0.548, 22.384], [6.556, 9.388, 16.508], [0.09, 9.301, 20.373], [5.382, 7.55, 22.33], [7.736, 7.562, 16.192], [7.594, 4.299, 16.733], [2.94, 4.053, 22.394], [4.09, 5.8, 21.962], [-0.019, 5.589, 18.125], [5.34, 9.296, 20.37], [9.02, 8.941, 17.072], [7.03, 2.222, 17.05], [6.533, 4.159, 18.659], [0.097, 5.795, 20.38], [1.457, 2.298, 16.637], [0.131, 0.545, 22.332], [7.864, 9.297, 20.576], [2.065, 7.552, 14.661], [4.032, 0.568, 18.609], [10.401, 2.574, 15.01], [8.535, 8.664, 10.353], [5.32, 1.586, 14.445], [5.3, 5.816, 15.136], [7.599, 1.038, 13.004], [2.476, 4.073, 13.54], [4.938, 7.773, 15.15], [3.731, 5.841, 16.563], [5.299, 9.174, 15.575], [1.166, 2.972, 13.436], [6.665, 3.505, 13.065], [1.176, 6.812, 13.731], [6.227, 1.811, 13.163], [5.339, 3.635, 11.597]]}, "run_times": ["melt and quench of 2 cells with the learned potential PET-MAD, 64 runs (160 atoms): 2,148 to 7,943 s each on 4 vCPUs (AMD EPYC, Intel Xeon).", "r²SCAN relaxation, 126 runs (160 atoms): 101 to 791 s each on 16 vCPUs (AMD EPYC, Intel Xeon).", "HSE06 single point, 4 runs (160 atoms): 426 to 880 s each on 16 vCPUs (AMD EPYC, Intel Xeon)."]}